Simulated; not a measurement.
{"material": "amorphous SiO₂/largely crystalline HfO₂ with an oxide layer of 50% Nd and 50% W", "family": "dipole layers between amorphous silica and largely crystalline hafnia", "design": {"dopant": "W", "codopant": "Nd", "share": 50}, "added_cations_1e14_per_cm2": {"Nd": 3.63, "W": 3.63}, "method": "Learned potentials made this structure. NEP89 quenched the two films, and PET-MAD relaxed them, and then, with every mass set to 25 u, melted the middle of the stack at 5000 K, held it at 3200 K for 4.5 ps, cooled it to 1400 K in 9 ps and then to 100 K, and relaxed it. r²SCAN in our DFT code at 500 eV (PAW, Γ point, dipole correction) then relaxed it for up to 12 steps, towards 0.12 eV/Å. Atoms tagged 0 stayed where the potentials put them, and those tagged 2 moved as one body. The undoped stacks' and crystalline oxides' values were calculated beforehand in our DFT code, with the same PAW files. A threshold shift is the vacuum step of a blank, which is the same stack with a layer of HfO₂, less this stack's. The learned potential is poor for open 4f shells, so it melted La in place of Nd, and only the DFT relaxation tells the two apart. There Nd is trivalent, with its 4f electrons held in the core, so their levels are left out of the gap.", "check_against_measurements": "This method missed its check: for six elements, differences between mean shifts were 0.32 V off, where 0.25 was allowed and predicting no change gives 0.44. That supports a large change's direction, and not its size. The other quantities are unchecked. No measured shift was compared for Nd. No measured shift was compared for W.", "limits": "There is no silicon channel, gate metal or fixed charge, and the layer was put at the interface by hand. The potentials have no explicit long-range electrostatics. PET-MAD's energies favour large dipoles more than r²SCAN's do, so it probably exaggerates differences between layers. The slab's free faces can set its gap. The melt's height is fixed by an assumed volume for each oxide, which the added thickness mostly repeats.", "note": "This is one small glass. Its step scatters from glass to glass by 0.6 to 1.2 V, depending on the layer, so only the mean of many is a prediction. A state's shares are as our DFT code divides it among the atoms, and another division would give other shares.", "caution": "Some of these results are doubtful; see the notes after them.", "zero_of_the_shifts": "The blank only adds HfO₂ to HfO₂, which should shift nothing, yet its vacuum step lies 0.26 ± 0.05 V from that of the stack with no layer, for an unknown cause. So the zero of these shifts is unsure by about that much, and those from the blank were mostly more negative than the measured ones.", "threshold_shift_of_all_cells_V": {"mean": -0.322, "standard_error": 0.081, "cells": 128, "mean_from_the_stack_with_no_layer": -0.058}, "r2SCAN": {"vacuum_step_hafnia_less_silica_eV": -1.122, "slab_gap_eV": 2.6, "highest_filled_state_shares": {"O": 0.94, "Si": 0.0, "Hf": 0.05, "Nd": 0.0, "W": 0.0}, "lowest_empty_state_shares": {"O": 0.36, "Si": 0.0, "Hf": 0.06, "Nd": 0.0, "W": 0.58}, "threshold_shift_V": 0.355, "largest_force_left_eV_per_angstrom": 0.086, "dopants": {"Nd": {"effective_coordination_number": 5.31, "oxygen_bond_angstrom": 2.378, "share_of_its_oxygens_on_Si": 0.5, "share_of_its_oxygens_on_Hf": 0.55}, "W": {"effective_coordination_number": 4.67, "oxygen_bond_angstrom": 1.834, "share_of_its_oxygens_on_Si": 0.05, "share_of_its_oxygens_on_Hf": 0.68}}, "Si_O_Si_bridges": 42, "oxygens_on_one_Si": 12, "O_O_bonds": 0}, "structure_from_the_learned_potentials": {"cell_angstrom": [10.5, 10.5, 30.0], "elements": "O Si Si O O Si Si O O Si O O O O O O Si Si O O O O O Si O O O O O Si O O Si Si Si O O O O O Si O Si O O Si O Si O O O O O O Si Si Si O Si O Si O O O O O Si Si Si O O O O O Hf O O O O O Hf O Hf O Hf O O O O Hf O O O O O Hf O Hf Hf O Hf O O Hf Hf O O O O Hf O O Hf O O Hf Hf O Hf Hf O Hf Hf O O O Hf O O O O Hf O Hf O O Hf Hf O O O O O O O Nd O W O O Nd O W O Nd O O O O O O Nd O O O O O W O W", "tags": "10001001011011011111001100001111101001110010110010011001110010110010011122221221212122121122222112222121121211221221121211111121211221122211111111111111111111111111111111", "positions_angstrom": [[0.75, 5.884, 9.555], [0.858, 0.258, 6.472], [0.683, 7.931, 6.124], [0.767, 7.976, 7.754], [9.693, 3.429, 13.144], [5.648, 7.048, 6.378], [1.409, 3.101, 6.537], [6.291, 6.807, 16.362], [6.904, 7.275, 5.326], [3.626, 0.575, 11.343], [1.229, 8.124, 11.802], [8.52, 2.298, 7.999], [5.261, 0.675, 11.458], [7.534, 9.956, 11.339], [2.857, 6.079, 7.843], [3.484, 9.432, 11.514], [4.846, 6.828, 15.57], [6.403, 0.12, 10.433], [9.376, 7.488, 10.728], [2.301, 8.758, 9.466], [10.346, 3.455, 6.278], [1.143, 9.414, 5.59], [3.008, 1.287, 12.654], [10.258, 8.643, 11.356], [4.306, 6.373, 5.722], [8.108, 4.556, 6.778], [7.948, 8.412, 7.411], [8.141, 2.042, 5.526], [8.177, 1.079, 13.328], [7.735, 2.642, 9.366], [9.397, 5.108, 11.288], [7.17, 9.227, 13.891], [5.774, 9.388, 14.765], [8.178, 8.204, 5.79], [8.073, 10.065, 12.854], [1.36, 10.481, 7.994], [1.685, 6.778, 5.596], [3.18, 1.433, 10.012], [6.109, 9.463, 9.352], [4.95, 8.014, 14.472], [8.206, 0.493, 6.08], [6.148, 6.028, 7.526], [8.671, 3.841, 11.944], [6.993, 0.261, 7.174], [3.75, 7.252, 16.675], [2.61, 8.199, 10.916], [1.627, 2.932, 8.124], [8.802, 3.104, 6.603], [10.422, 9.65, 10.059], [5.395, 8.51, 7.108], [6.852, 3.969, 9.029], [8.661, 2.736, 10.695], [3.106, 6.686, 10.565], [9.749, 0.4, 6.594], [2.838, 5.842, 6.25], [2.13, 2.726, 9.683], [9.7, 6.051, 10.048], [9.596, 9.439, 12.612], [6.639, 9.308, 7.843], [1.596, 1.596, 5.904], [3.961, 4.224, 15.896], [2.412, 4.269, 5.964], [6.294, 9.461, 16.296], [6.735, 1.435, 9.618], [9.667, 7.594, 5.6], [8.064, 9.692, 5.085], [2.397, 5.708, 9.409], [0.899, 9.18, 8.845], [7.376, 5.182, 8.095], [8.591, 5.922, 8.88], [0.963, 2.486, 10.737], [2.852, 4.209, 9.862], [4.65, 6.46, 23.104], [4.32, 8.21, 24.915], [3.171, 9.96, 24.489], [7.129, 4.71, 24.868], [8.65, 4.734, 20.812], [9.573, 8.213, 24.912], [7.171, 9.964, 22.909], [2.468, 10.156, 16.294], [0.508, 1.21, 23.382], [3.242, 8.352, 20.396], [5.764, 4.71, 23.39], [0.821, 8.213, 21.25], [3.174, 2.96, 24.486], [1.876, 4.716, 24.865], [8.822, 2.952, 18.854], [7.177, 6.454, 22.907], [9.842, 9.667, 15.68], [10.052, 8.34, 19.246], [4.647, 2.96, 23.096], [4.646, 9.963, 23.104], [9.899, 6.464, 23.099], [1.875, 1.21, 24.855], [9.572, 4.716, 24.915], [1.904, 6.406, 17.37], [1.434, 7.431, 15.128], [8.427, 6.461, 24.492], [5.762, 1.212, 23.394], [9.57, 1.206, 24.91], [8.426, 2.961, 24.497], [8.683, 7.982, 20.554], [1.922, 2.964, 22.902], [7.528, 3.081, 20.805], [8.201, 9.919, 16.824], [7.178, 2.961, 22.911], [4.959, 0.15, 18.718], [9.898, 2.964, 23.107], [5.982, 1.314, 21.222], [2.053, 9.876, 20.896], [9.892, 9.96, 23.094], [7.131, 8.21, 24.861], [2.16, 3.016, 20.832], [1.922, 9.958, 22.902], [1.926, 6.46, 22.902], [10.032, 1.269, 19.659], [10.202, 4.667, 19.39], [4.316, 1.215, 24.915], [4.79, 4.702, 19.355], [3.174, 6.459, 24.49], [1.453, 10.043, 14.044], [2.928, 1.014, 14.712], [7.335, 6.563, 20.805], [6.222, 6.239, 19.033], [8.943, 6.027, 15.814], [9.085, 10.272, 18.558], [0.513, 4.714, 23.388], [6.084, 2.88, 19.263], [1.879, 8.212, 24.859], [9.548, 2.476, 16.331], [5.896, 7.916, 21.115], [8.426, 9.96, 24.491], [7.128, 1.215, 24.87], [2.253, 6.516, 20.79], [7.389, 4.519, 17.47], [4.319, 4.706, 24.909], [0.512, 8.214, 23.384], [5.76, 8.212, 23.39], [0.857, 4.704, 21.164], [3.366, 4.746, 20.931], [6.033, 4.668, 21.177], [0.791, 10.046, 19.408], [0.884, 1.258, 21.286], [0.451, 4.96, 17.452], [0.826, 8.194, 17.412], [0.295, 4.205, 15.18], [4.912, 0.205, 14.396], [7.94, 2.79, 16.971], [7.107, 3.097, 15.419], [4.715, 5.342, 14.917], [6.065, 2.403, 13.524], [4.626, 4.311, 17.352], [1.11, 9.104, 15.609], [8.706, 1.501, 21.013], [4.98, 8.193, 18.846], [3.627, 2.853, 19.32], [1.357, 2.222, 14.601], [3.391, 1.035, 20.89], [8.922, 6.155, 18.713], [8.24, 8.123, 17.641], [0.847, 6.555, 19.338], [0.29, 1.464, 12.596], [3.325, 6.192, 18.926], [7.242, 1.194, 17.319], [0.823, 2.886, 19.325], [7.157, 3.981, 12.431], [4.058, 2.756, 15.166], [7.882, 6.281, 17.161], [2.446, 4.824, 15.964], [4.866, 1.502, 19.819]]}, "structure_after_r2SCAN": {"cell_angstrom": [10.5, 10.5, 30.0], "elements": "O Si Si O O Si Si O O Si O O O O O O Si Si O O O O O Si O O O O O Si O O Si Si Si O O O O O Si O Si O O Si O Si O O O O O O Si Si Si O Si O Si O O O O O Si Si Si O O O O O Hf O O O O O Hf O Hf O Hf O O O O Hf O O O O O Hf O Hf Hf O Hf O O Hf Hf O O O O Hf O O Hf O O Hf Hf O Hf Hf O Hf Hf O O O Hf O O O O Hf O Hf O O Hf Hf O O O O O O O Nd O W O O Nd O W O Nd O O O O O O Nd O O O O O W O W", "tags": "10001001011011011111001100001111101001110010110010011001110010110010011122221221212122121122222112222121121211221221121211111121211221122211111111111111111111111111111111", "positions_angstrom": [[0.744, 5.889, 9.556], [0.858, 0.258, 6.472], [0.683, 7.931, 6.124], [0.767, 7.976, 7.754], [9.818, 3.378, 13.118], [5.648, 7.048, 6.378], [1.409, 3.101, 6.537], [6.445, 6.643, 16.284], [6.904, 7.275, 5.326], [3.658, 0.543, 11.32], [1.266, 8.13, 11.785], [8.52, 2.298, 7.999], [5.291, 0.676, 11.477], [7.567, 9.959, 11.326], [2.857, 6.079, 7.843], [3.56, 9.396, 11.47], [4.991, 6.717, 15.523], [6.426, 0.123, 10.433], [9.384, 7.448, 10.803], [2.304, 8.774, 9.465], [10.346, 3.455, 6.278], [1.143, 9.414, 5.59], [2.994, 1.191, 12.636], [10.286, 8.624, 11.355], [4.306, 6.373, 5.722], [8.108, 4.556, 6.778], [7.948, 8.412, 7.411], [8.141, 2.042, 5.526], [8.217, 1.081, 13.306], [7.738, 2.64, 9.368], [9.402, 5.052, 11.269], [7.268, 9.191, 13.872], [5.869, 9.297, 14.749], [8.178, 8.204, 5.79], [8.126, 10.07, 12.833], [1.36, 10.481, 7.994], [1.685, 6.778, 5.596], [3.221, 1.431, 10.008], [6.117, 9.464, 9.356], [5.064, 7.916, 14.433], [8.206, 0.493, 6.08], [6.148, 6.028, 7.526], [8.732, 3.772, 11.962], [6.993, 0.261, 7.174], [3.907, 7.116, 16.654], [2.644, 8.184, 10.894], [1.627, 2.932, 8.124], [8.802, 3.104, 6.603], [10.402, 9.609, 10.043], [5.395, 8.51, 7.108], [6.852, 3.969, 9.029], [8.666, 2.696, 10.693], [3.118, 6.672, 10.535], [9.749, 0.4, 6.594], [2.838, 5.842, 6.25], [2.124, 2.693, 9.685], [9.694, 6.034, 10.063], [9.663, 9.489, 12.588], [6.639, 9.308, 7.843], [1.596, 1.596, 5.904], [4.059, 4.115, 15.817], [2.412, 4.269, 5.964], [6.39, 9.304, 16.281], [6.726, 1.439, 9.611], [9.667, 7.594, 5.6], [8.064, 9.692, 5.085], [2.387, 5.691, 9.403], [0.899, 9.18, 8.845], [7.376, 5.182, 8.095], [8.586, 5.932, 8.888], [0.962, 2.383, 10.72], [2.812, 4.191, 9.885], [4.86, 6.263, 23.066], [4.53, 8.012, 24.877], [3.382, 9.763, 24.451], [7.339, 4.513, 24.83], [8.839, 4.53, 20.797], [9.784, 8.015, 24.874], [7.382, 9.766, 22.871], [2.55, 10.048, 16.259], [0.718, 1.013, 23.344], [3.413, 8.172, 20.357], [5.975, 4.512, 23.352], [1.014, 8.02, 21.219], [3.385, 2.762, 24.448], [2.087, 4.518, 24.827], [8.98, 2.775, 18.824], [7.388, 6.257, 22.869], [9.94, 9.49, 15.648], [10.227, 8.157, 19.211], [4.858, 2.763, 23.058], [4.856, 9.765, 23.066], [10.109, 6.266, 23.061], [2.086, 1.013, 24.817], [9.783, 4.518, 24.877], [2.062, 6.252, 17.337], [1.566, 7.301, 15.056], [8.638, 6.263, 24.454], [5.973, 1.015, 23.355], [9.781, 1.009, 24.872], [8.636, 2.764, 24.459], [8.876, 7.766, 20.519], [2.132, 2.767, 22.864], [7.71, 2.89, 20.751], [8.318, 9.704, 16.816], [7.388, 2.763, 22.872], [5.161, -0.122, 18.726], [10.108, 2.767, 23.068], [6.159, 1.148, 21.183], [2.227, 9.69, 20.861], [10.102, 9.763, 23.056], [7.342, 8.012, 24.822], [2.342, 2.819, 20.785], [2.132, 9.76, 22.864], [2.137, 6.262, 22.864], [10.198, 1.07, 19.615], [10.38, 4.47, 19.354], [4.527, 1.017, 24.876], [4.949, 4.505, 19.284], [3.385, 6.262, 24.452], [1.527, 9.935, 14.013], [2.999, 0.9, 14.699], [7.516, 6.358, 20.755], [6.397, 6.07, 18.961], [9.046, 5.727, 15.832], [9.241, 10.05, 18.533], [0.723, 4.517, 23.35], [6.26, 2.655, 19.175], [2.089, 8.015, 24.821], [9.612, 2.418, 16.256], [6.081, 7.7, 21.063], [8.636, 9.762, 24.453], [7.339, 1.017, 24.832], [2.425, 6.332, 20.749], [7.435, 4.325, 17.482], [4.529, 4.509, 24.871], [0.722, 8.016, 23.346], [5.971, 8.014, 23.352], [1.051, 4.516, 21.121], [3.549, 4.555, 20.866], [6.221, 4.466, 21.104], [0.96, 9.852, 19.373], [1.068, 1.062, 21.239], [0.631, 4.785, 17.431], [0.977, 8.021, 17.363], [0.405, 4.076, 15.189], [4.998, 0.112, 14.384], [8.016, 2.615, 16.97], [7.072, 2.855, 15.473], [4.824, 5.238, 14.862], [6.118, 2.322, 13.529], [4.695, 4.146, 17.286], [1.216, 8.962, 15.556], [8.888, 1.311, 20.969], [5.112, 7.972, 18.851], [3.814, 2.643, 19.285], [1.433, 2.108, 14.609], [3.579, 0.831, 20.844], [9.062, 5.92, 18.68], [8.385, 7.903, 17.598], [1.015, 6.375, 19.298], [0.369, 1.408, 12.638], [3.505, 6.032, 18.892], [7.435, 0.973, 17.337], [0.996, 2.688, 19.286], [7.242, 3.91, 12.512], [4.136, 2.662, 15.058], [7.98, 6.069, 17.167], [2.548, 4.724, 15.869], [5.057, 1.278, 19.77]]}, "notes_on_the_results": {"known_limit": "Where our DFT code holds a lanthanide's 4f shell in the core, it uses pslibrary's PAW files with an added f projector. That projector was set by agreement with VASP, so a repeat in VASP isn't wholly independent. "}, "run_times": ["melt and quench of 2 cells with the learned potential PET-MAD, 64 runs (170 atoms): 2,180 to 5,684 s each on 4 vCPUs (AMD EPYC, Intel Xeon).", "r²SCAN relaxation in our DFT code, 128 runs (170 atoms): 143 to 1,262 s each on 16 vCPUs (AMD EPYC, Intel Xeon).", "HSE06 single point in our DFT code, 4 runs (170 atoms): 430 to 771 s each on 16 vCPUs (AMD EPYC, Intel Xeon)."]}